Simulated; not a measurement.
{"title": "On InF₃(01-12), one In atom takes 3 OCH₃ in exchange for the surface's halide", "sort": "ligand exchange", "process": "A model of a step in thermal atomic layer etching. Materials and reagents are varied systematically, so this pair needn't be a known or workable etch.", "surface": "InF₃(01-12). The reacting atom is one of the top In atoms, chosen for its low coordination. It starts with 6 F as neighbours, of which no F is terminal.", "notation": "Each energy is that of its equation's right side less the left, so it's negative where energy is released. What isn't in square brackets is a gas.", "series": [{"series": "On fluorides and fluorinated surfaces, a metal atom takes 3 OCH₃ in exchange for the surface's halide", "what_changes": "the surface", "here": "InF₃(01-12)"}, {"series": "On InF₃(01-12), one In atom takes 3 of an anionic ligand in exchange for the surface's halide", "what_changes": "the ligand", "here": "OCH₃"}, {"series": "On InF₃(01-12), one In atom takes one OCH₃ after another", "what_changes": "their number", "here": 3}, {"series": "On fluorides and fluorinated surfaces, a metal atom takes as many OCH₃ as its valence", "what_changes": "the surface", "here": "InF₃(01-12)"}], "method": {"slab": "The slab was cut from the crystal, at r²SCAN+rVV10's lattice, as a stoichiometric and nonpolar one whose ending the learned potential PET-MAD chose. Both its sides were relaxed in r²SCAN+rVV10 before its lowest atoms were held. As it relaxed, the face rebuilt itself, so that its top octahedra share edges in pairs, and none has a terminal F. For this record DFT relaxed all but the 24 held atoms of the slab's 96 (In₂₄F₇₂), in a periodic cell of 11.46 by 11.74 Å at 61° (1.17 nm²) that is 30 Å high.", "dft": "Plane-wave PAW DFT in our DFT code, with a cutoff of 570 eV (around which the plane waves fade out), the Γ point alone, Gaussian smearing of 0.02 eV and a dipole correction. Each gas is one molecule in a box, at the same cutoff. Structures were converged on r²SCAN+rVV10's own forces, to 0.03 eV/Å unless a doubt says otherwise, by our optimiser, in which a learned potential only chooses the next point. Each energy is then a single point with a search for lower electronic states, magnetic ones included. The values in HSE06-D3(BJ), rev-vdW-DF2, RPBE and ωB97M-V are such single points on r²SCAN+rVV10's structures, and not those methods' own minima or saddles. RPBE has no dispersion term, so can put a state that dispersion binds, as it does a large adsorbed molecule, far too high.", "search": "Each changed surface was searched with the potential PET-MAD-S 1.6, learned from r²SCAN without spin, with D3(BJ) added, in 432 to 480 relaxations from random starts, short hot dynamics, ligands placed anew and hops of anions. Only forms in which every ligand is whole and bonded to the reacting atom, and no other metal atom has moved by over 1.6 Å, were counted. Those counts include a deeper search, from new starts and with more moves of anions, for the surface with 2 OCH₃ on its In atom and 2 F fewer, the surface with 3 OCH₃ on its In atom and 3 F fewer and the surface without its In atom and 3 F. The vacancy was also searched without the limit on moves, which found nothing over 0.1 eV below the given form. More starts were then made from these states' forms and their relatives' (with other ligands, or more or fewer, on this slab or a like one), and most were first relaxed and ranked with a second learned potential. Such a start led DFT to the given form of [the surface without its In atom and 3 F]. This record's counts and times leave out that ranking, and the starts that weren't kept. Molecules' shapes and spins were searched with the learned potential OrbMol-v2. DFT relaxed the lowest one or few of each, and its own lowest is given. A lower form may exist.", "crystal": "The bulk crystal is InF₃ in the space group R-3c, relaxed in r²SCAN+rVV10, with a 5×5×5 mesh of k-points."}, "known_errors": ["This sort missed our check against the temperatures at which chlorosilanes and TiCl₄ begin to etch fluoride powders, which tests only an order. Over 17 cases, the energy of an atom's whole removal from one flat face in r²SCAN+rVV10 put 28 of 38 like pairs (74%) in the measured order, where the mark was 75% and chance gives 50%. Those cases rest on seven slabs, and no other ligand or sort of surface was tested.", "A search with twice the effort and another seed led DFT to a form of one of the changed surfaces over 0.1 eV lower in 11 of 46 repeated cases (by up to 1.33 eV). Those repeats were made without any deeper search. On halides, slabs with 1.5 to 2.1 times the atoms changed 12 cases' energies by 0.076 eV on average (2.1% of their mean size), and by at most 0.22. VASP, on the same structures and where it found the same total moments, changed 26 cases' energies by 0.035 eV on average (1.3% of their mean size), and by at most 0.18. A finer k-mesh changed 24 cases' energies by 0.007 eV on average (0.2% of their mean size), and by at most 0.08.", "With two or more ligands on the atom, one search alone can miss a far lower form. ", "Molecules and crystals passed our check of the changes between like cases, against measured or tabulated enthalpies, which include the vibrations that these energies lack. r²SCAN+rVV10's mean errors, with their shares of the enthalpies' mean size, were 0.17 eV (5%) for 19 sublimations of halides, 0.10 eV (9%) for 13 gaseous dimers and adducts, 0.31 eV (33%) for 9 gas reactions that each exchange two to four F for Cl (half of it from InF₃ alone) and 0.33 eV (35%) for 4 reactions that form gaseous acetylacetonates. In the first two groups its values mostly lie above the enthalpies. On r²SCAN+rVV10's structures the four shares were 4, 8, 50 and 52% in HSE06-D3(BJ); 11, 10, 39 and 46% in rev-vdW-DF2; 43, 42, 41 and 53% in RPBE; 4, 5, 35 and 24% in ωB97M-V.", "Energies are electronic ones, extrapolated to no smearing, with no zero-point, thermal or entropy terms and no spin–orbit coupling. They hold for this slab and coverage, and the slab's size wasn't varied for this case.", "These are differences between minima. No barrier was calculated, nor any decomposition of the ligands, and each gas is the one written molecule, though some would condense or form larger ones."], "values": [{"quantity": "energy to take up the last ligand from its acid", "definition": "[the surface with 2 OCH₃ on its In atom and 2 F fewer] + CH₃OH → [the surface with 3 OCH₃ on its In atom and 3 F fewer] + HF", "eV": {"r²SCAN+rVV10": 0.32, "HSE06-D3(BJ)": 0.29, "rev-vdW-DF2": 0.29, "RPBE": 0.71, "ωB97M-V": 0.27}, "agreement": "The 4 methods with dispersion agree on the sign, and span 0.05 eV, or 16% of r²SCAN+rVV10's value. RPBE, without dispersion, has the same sign as r²SCAN+rVV10."}, {"quantity": "energy for the atom to leave with its ligands", "definition": "[the surface with 3 OCH₃ on its In atom and 3 F fewer] → [the surface without its In atom and 3 F] + In(OCH₃)₃", "eV": {"r²SCAN+rVV10": 5.24, "HSE06-D3(BJ)": 4.82, "rev-vdW-DF2": 4.25, "RPBE": 2.09, "ωB97M-V": 5.18}, "agreement": "The 4 methods with dispersion agree on the sign, and span 0.99 eV, or 19% of r²SCAN+rVV10's value. RPBE, without dispersion, has the same sign as r²SCAN+rVV10."}, {"quantity": "energy for the atom to leave as its plain halide", "definition": "[the starting surface] → [the surface without its In atom and 3 F] + InF₃", "eV": {"r²SCAN+rVV10": 4.86, "HSE06-D3(BJ)": 4.41, "rev-vdW-DF2": 3.85, "RPBE": 2.49, "ωB97M-V": 4.68}, "agreement": "The 4 methods with dispersion agree on the sign, and span 1.01 eV, or 21% of r²SCAN+rVV10's value. RPBE, without dispersion, has the same sign as r²SCAN+rVV10."}, {"quantity": "energy of the whole removal from this site", "definition": "[the starting surface] + 3 CH₃OH → [the surface without its In atom and 3 F] + In(OCH₃)₃ + 3 HF", "eV": {"r²SCAN+rVV10": 5.92, "HSE06-D3(BJ)": 5.41, "rev-vdW-DF2": 4.78, "RPBE": 3.65, "ωB97M-V": 5.75}, "agreement": "The 4 methods with dispersion agree on the sign, and span 1.14 eV, or 19% of r²SCAN+rVV10's value. RPBE, without dispersion, has the same sign as r²SCAN+rVV10."}, {"quantity": "energy of the whole removal from the bulk crystal", "definition": "[one In atom's share of the bulk crystal] + 3 CH₃OH → In(OCH₃)₃ + 3 HF", "eV": {"r²SCAN+rVV10": 4.73, "HSE06-D3(BJ)": 4.33, "rev-vdW-DF2": 3.87, "RPBE": 3.11, "ωB97M-V": 4.59}, "agreement": "The 4 methods with dispersion agree on the sign, and span 0.86 eV, or 18% of r²SCAN+rVV10's value. RPBE, without dispersion, has the same sign as r²SCAN+rVV10."}, {"quantity": "dimerisation energy of the product", "definition": "2 In(OCH₃)₃ → (In(OCH₃)₃)₂", "eV": {"r²SCAN+rVV10": -2.41, "HSE06-D3(BJ)": -2.26, "rev-vdW-DF2": -1.99, "RPBE": -1.35, "ωB97M-V": -2.43}, "agreement": "The 4 methods with dispersion agree on the sign, and span 0.44 eV, or 18% of r²SCAN+rVV10's value. RPBE, without dispersion, has the same sign as r²SCAN+rVV10."}, {"quantity": "energy to take up the last ligand from another reagent", "definition": "[the surface with 2 OCH₃ on its In atom and 2 F fewer] + Si(CH₃)₃(OCH₃) → [the surface with 3 OCH₃ on its In atom and 3 F fewer] + SiF(CH₃)₃", "eV": {"r²SCAN+rVV10": -0.22, "HSE06-D3(BJ)": -0.22, "rev-vdW-DF2": -0.21, "RPBE": 0.09, "ωB97M-V": -0.24}, "agreement": "The 4 methods with dispersion agree on the sign, and span 0.03 eV, or 14% of r²SCAN+rVV10's value. RPBE, without dispersion, has the opposite sign to r²SCAN+rVV10."}, {"quantity": "energy of the whole removal from this site by that reagent", "definition": "[the starting surface] + 3 Si(CH₃)₃(OCH₃) → [the surface without its In atom and 3 F] + In(OCH₃)₃ + 3 SiF(CH₃)₃", "eV": {"r²SCAN+rVV10": 4.28, "HSE06-D3(BJ)": 3.89, "rev-vdW-DF2": 3.27, "RPBE": 1.81, "ωB97M-V": 4.21}, "agreement": "The 4 methods with dispersion agree on the sign, and span 1.01 eV, or 24% of r²SCAN+rVV10's value. RPBE, without dispersion, has the same sign as r²SCAN+rVV10."}], "states": {"about": "All of these are r²SCAN+rVV10's, unless a key names another method. An atom's number is its place in the cell, and a bonded neighbour is any atom within about 1.3 times the sum of the covalent radii. A slab's gap and edges are those of the whole thin slab at its k-points, surface states and underside included, so they aren't the material's own. Where a molecule has no bound empty level, its LUMO is a state of its box. The dipole is the whole cell's, and is positive where its positive end is on top. Numbers differ from state to state. Positions are those of the reacting atom, its ligands and their bonded neighbours, or of the atoms around a vacancy, with the vacuum along +z.", "each": [{"state": "the starting surface", "formula": "In₂₄F₇₂", "bonded_neighbours_Å": {"In22": "F41 2.08, F42 2.08, F74 2.09, F86 2.09, F88 2.10, F91 2.13"}, "bonds_that_tie_it_to_the_surface_Å": {"In22": [2.08, 2.08, 2.09, 2.09, 2.1, 2.13]}, "bader_charges_e": {"In22": 2.23}, "gap_eV": {"r²SCAN+rVV10": 4.75, "HSE06-D3(BJ)": 6.19}, "band_edges_from_the_vacuum_eV": {"r²SCAN+rVV10": {"highest_filled": -9.62, "lowest_empty": -4.87}, "HSE06-D3(BJ)": {"highest_filled": -10.73, "lowest_empty": -4.55}}, "dipole_e_Å": -0.01, "positions_Å": "In22 2.01 -0.08 14.93; F41 0.46 1.10 15.64; F42 1.37 0.62 13.08; F74 3.32 1.38 15.64; F86 3.42 -1.03 13.72; F88 0.45 -1.48 14.90; F91 3.22 -1.28 16.20"}, {"state": "the surface with 2 OCH₃ on its In atom and 2 F fewer", "formula": "In₂₄C₂H₆O₂F₇₀", "other_starts_relaxed_by_dft_lie_higher_by_eV": [0.22, 0.36], "bonded_neighbours_Å": {"In22": "F42 2.08, F85 2.09, F41 2.11, F87 2.13, O100 2.13, O95 2.16"}, "bonds_that_tie_it_to_the_surface_Å": {"In22": [2.08, 2.09, 2.11, 2.13]}, "ligands'_bonds_to_metal_atoms_Å": ["OCH₃: O95–In22 2.16, O95–In24 2.14", "OCH₃: O100–In20 2.09, O100–In22 2.13"], "rise_from_its_starting_place_Å": 0.01, "bader_charges_e": {"In22": 2.16, "O95": -1.18, "O100": -1.18, "sum over the ligands": -1.23}, "gap_eV": {"r²SCAN+rVV10": 2.98, "HSE06-D3(BJ)": 4.2}, "dipole_e_Å": 0.44}, {"state": "the surface with 3 OCH₃ on its In atom and 3 F fewer", "formula": "In₂₄C₃H₉O₃F₆₉", "other_starts_relaxed_by_dft_lie_higher_by_eV": [0.0, 0.11], "bonded_neighbours_Å": {"In22": "F84 2.09, F41 2.10, F86 2.16, O104 2.12, O99 2.14, O94 2.19"}, "bonds_that_tie_it_to_the_surface_Å": {"In22": [2.09, 2.1, 2.16]}, "ligands'_bonds_to_metal_atoms_Å": ["OCH₃: O94–In22 2.19, O94–In24 2.14", "OCH₃: O99–In20 2.07, O99–In22 2.14", "OCH₃: O104–In21 2.10, O104–In22 2.12"], "rise_from_its_starting_place_Å": 0.09, "bader_charges_e": {"In22": 2.13, "O94": -1.18, "O99": -1.19, "O104": -1.19, "sum over the ligands": -1.88}, "gap_eV": {"r²SCAN+rVV10": 2.88, "HSE06-D3(BJ)": 4.11}, "band_edges_from_the_vacuum_eV": {"r²SCAN+rVV10": {"highest_filled": -6.81, "lowest_empty": -3.92}, "HSE06-D3(BJ)": {"highest_filled": -7.69, "lowest_empty": -3.58}}, "dipole_e_Å": 0.58, "positions_Å": "In20 4.88 2.52 14.89; In21 -0.80 2.50 14.91; In22 2.03 -0.04 15.02; In24 4.35 -2.49 14.91; F41 1.33 0.61 13.15; F84 3.50 -0.92 13.81; F86 0.48 -1.54 14.94; O94 3.20 -1.36 16.32; C95 2.69 -1.98 17.49; H96 3.37 -2.76 17.84; H97 2.59 -1.24 18.29; H98 1.71 -2.44 17.31; O99 3.36 1.45 15.80; C100 3.16 1.81 17.17; H101 4.00 2.41 17.54; H102 2.24 2.39 17.29; H103 3.12 0.90 17.79; O104 0.40 1.04 15.84; C105 0.00 0.71 17.18; H106 -0.14 1.62 17.77; H107 -0.93 0.13 17.17; H108 0.78 0.11 17.66"}, {"state": "CH₃OH", "formula": "CH₄O", "bonded_neighbours_Å": {"H1": "O2 0.96"}, "bader_charges_e": {"H1": 0.56, "O2": -1.11}}, {"state": "HF", "formula": "HF", "bonded_neighbours_Å": {"H1": "F2 0.92"}, "bader_charges_e": {"H1": 0.72, "F2": -0.72}}, {"state": "the surface without its In atom and 3 F", "formula": "In₂₃F₆₉", "other_starts_relaxed_by_dft_lie_higher_by_eV": [0.22, 0.49, 0.71, 0.75], "bonded_neighbours_Å": {"F41": "In21 2.05, In8 2.10", "In21": "F40 1.93, F34 2.05, F41 2.05, F81 2.09, F69 2.09", "F40": "In21 1.93", "F84": "In9 2.07, In23 2.17", "F72": "In20 2.10, In17 2.14", "In23": "F59 2.07, F75 2.09, F68 2.10, F87 2.10, F74 2.15, F84 2.17", "F87": "In23 2.10, In9 2.14", "In9": "F84 2.07, F77 2.09, F82 2.10, F88 2.10, F43 2.10, F87 2.14"}, "gap_eV": {"r²SCAN+rVV10": 3.93, "HSE06-D3(BJ)": 5.39}, "dipole_e_Å": -0.36, "positions_Å": "In9 -5.19 -0.58 14.92; In21 -0.12 1.24 14.42; In23 -7.16 -3.26 14.96; F40 -0.06 1.31 16.34; F41 1.30 0.51 13.12; F72 3.00 3.24 15.85; F84 -6.94 -1.30 14.07; F87 -6.02 -2.05 16.24"}, {"state": "In(OCH₃)₃", "formula": "InC₃H₉O₃", "bonded_neighbours_Å": {"In1": "O12 1.98, O2 1.98, O7 1.98"}, "bader_charges_e": {"In1": 1.79, "O2": -1.14, "O7": -1.14, "O12": -1.14}, "homo_lumo_gap_eV": {"r²SCAN+rVV10": 3.81, "HSE06-D3(BJ)": 4.96}, "positions_Å": "In1 9.61 7.96 10.24; O2 7.67 8.17 10.59; C3 7.21 8.41 11.91; H4 6.13 8.53 11.87; H5 7.44 7.57 12.59; H6 7.64 9.32 12.35; O7 10.26 7.64 8.39; C8 9.35 7.53 7.32; H9 9.93 7.42 6.40; H10 8.69 6.66 7.41; H11 8.71 8.42 7.21; O12 10.92 8.14 11.71; C13 12.30 7.93 11.46; H14 12.86 8.36 12.30; H15 12.55 6.87 11.40; H16 12.65 8.41 10.54"}, {"state": "InF₃", "formula": "InF₃", "bonded_neighbours_Å": {"In1": "F4 1.92, F3 1.92, F2 1.92"}, "bader_charges_e": {"In1": 2.05, "F4": -0.68}}, {"state": "(In(OCH₃)₃)₂", "formula": "In₂C₆H₁₈O₆", "other_starts_relaxed_by_dft_lie_higher_by_eV": [0.07], "bonded_neighbours_Å": {"In1": "O2 1.98, O7 1.99, O28 2.12, O12 2.14", "In17": "O23 1.98, O18 1.99, O12 2.12, O28 2.14"}, "bader_charges_e": {"In1": 1.89, "In17": 1.89, "O28": -1.21}}, {"state": "Si(CH₃)₃(OCH₃)", "formula": "SiC₄H₁₂O", "bonded_neighbours_Å": {"Si1": "O14 1.65, C6 1.86, C10 1.87, C2 1.87"}, "bader_charges_e": {"Si1": 3.05, "C10": -0.73, "O14": -1.42}}, {"state": "SiF(CH₃)₃", "formula": "SiC₃H₉F", "bonded_neighbours_Å": {"Si1": "F2 1.61, C11 1.86, C3 1.86, C7 1.86"}, "bader_charges_e": {"Si1": 3.06, "F2": -0.88, "C11": -0.75}}]}, "run_times": ["r²SCAN+rVV10 relaxation in our DFT code, with the learned potential PET-MAD choosing the steps, 17 runs (92 to 108 atoms): 27 to 396 s each on 16 vCPUs (AMD EPYC, AMD EPYC 9755, Intel Xeon).", "r²SCAN+rVV10 single point in our DFT code, with a search for lower electronic states, 17 runs (92 to 108 atoms): 34 to 286 s each on 16 vCPUs (AMD EPYC, AMD EPYC 9755, Intel Xeon, Intel Xeon Platinum 8488C).", "search for low forms with the learned potential PET-MAD and D3(BJ), 9 runs (92 to 108 atoms): 943 to 2,732 s each on 16 vCPUs (AMD EPYC, Intel Xeon).", "search for low forms with the learned potential PET-MAD and D3(BJ) (96 atoms): 1,426 s on 32 vCPUs (AMD EPYC).", "rev-vdW-DF2 single point in our DFT code, with a search for lower electronic states, 5 runs (92 to 108 atoms): 29 to 187 s each on 16 vCPUs (AMD EPYC, AMD EPYC 9755, Intel Xeon).", "RPBE single point in our DFT code, with a search for lower electronic states, 5 runs (92 to 108 atoms): 19 to 54 s each on 16 vCPUs (AMD EPYC, AMD EPYC 9755).", "HSE06-D3(BJ) single point in our DFT code, with a search for lower electronic states, 2 runs (92 to 96 atoms): 15 s each on one H200.", "ωB97M-V single point in our DFT code, with a search for lower electronic states, 2 runs (92 to 96 atoms): 20 to 52 s each on one H200.", "HSE06-D3(BJ) single point in our DFT code, with a search for lower electronic states, 2 runs (104 to 108 atoms): 195 to 320 s each on 16 vCPUs (AMD EPYC, AMD EPYC 9R45).", "ωB97M-V single point in our DFT code, with a search for lower electronic states, 2 runs (104 to 108 atoms): 759 to 2,303 s each on 16 vCPUs (AMD EPYC, Intel Xeon).", "search for a molecule's low forms with the learned potential OrbMol-v2, 7 runs (2 to 31 atoms): 9 to 159 s each on 8 vCPUs (AMD EPYC, Intel Xeon).", "r²SCAN+rVV10 relaxation of a molecule in our DFT code, with the learned potential OrbMol-v2 choosing the steps, 8 runs (2 to 32 atoms): 12 to 82 s each on 16 vCPUs (AMD EPYC, Intel Xeon).", "r²SCAN+rVV10 single point of a molecule in our DFT code, with a search for lower electronic states, 5 runs (2 to 18 atoms): 32 to 57 s each on 8 vCPUs (AMD EPYC).", "rev-vdW-DF2 single point of a molecule in our DFT code, with a search for lower electronic states, 5 runs (2 to 18 atoms): 18 to 36 s each on 8 vCPUs (AMD EPYC).", "RPBE single point of a molecule in our DFT code, with a search for lower electronic states, 5 runs (2 to 18 atoms): 9 to 18 s each on 8 vCPUs (AMD EPYC).", "HSE06-D3(BJ) single point of a molecule in our DFT code, with a search for lower electronic states, 4 runs (2 to 14 atoms): 19 to 38 s each on 8 vCPUs (AMD EPYC).", "ωB97M-V single point of a molecule in our DFT code, with a search for lower electronic states, 3 runs (2 to 6 atoms): 58 to 80 s each on 8 vCPUs (AMD EPYC).", "HSE06-D3(BJ) single point in our DFT code, with a search for lower electronic states (92 atoms): 12 s on one H100.", "ωB97M-V single point in our DFT code, with a search for lower electronic states (92 atoms): 25 s on one H100.", "r²SCAN+rVV10 single point of a molecule in our DFT code, with a search for lower electronic states, 3 runs (16 to 32 atoms): 37 to 62 s each on 16 vCPUs (AMD EPYC).", "rev-vdW-DF2 single point of a molecule in our DFT code, with a search for lower electronic states, 2 runs (16 to 32 atoms): 30 to 31 s each on 16 vCPUs (AMD EPYC).", "RPBE single point of a molecule in our DFT code, with a search for lower electronic states, 2 runs (16 to 32 atoms): 16 to 26 s each on 16 vCPUs (AMD EPYC).", "HSE06-D3(BJ) single point of a molecule in our DFT code, with a search for lower electronic states, 3 runs (16 to 32 atoms): 10 to 13 s each on one H200.", "ωB97M-V single point of a molecule in our DFT code, with a search for lower electronic states, 4 runs (14 to 32 atoms): 17 to 36 s each on one H200.", "a run of our DFT code that needed more memory (14 atoms): 55 s on 8 vCPUs (AMD EPYC).", "r²SCAN+rVV10 single point of the bulk crystal in our DFT code, with a search for lower electronic states (8 atoms): 4 s on 16 vCPUs (AMD EPYC).", "rev-vdW-DF2 single point of the bulk crystal in our DFT code, with a search for lower electronic states (8 atoms): 5 s on 16 vCPUs (AMD EPYC).", "RPBE single point of the bulk crystal in our DFT code, with a search for lower electronic states (8 atoms): 4 s on 16 vCPUs (AMD EPYC).", "HSE06-D3(BJ) single point of the bulk crystal in our DFT code, with a search for lower electronic states (8 atoms): 83 s on 16 vCPUs (AMD EPYC).", "ωB97M-V single point of the bulk crystal in our DFT code, with a search for lower electronic states (8 atoms): 22 s on one H200."]}